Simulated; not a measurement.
{"material": "GaN with Zn on 25% of the cation sites and Sn on 25% of the cation sites, stress-free", "series": ["GaN with 12 Zn on cation sites and 12 X on cation sites, in a cell of 48 formula units, stress-free: the element X changes", "GaN with 12 X on cation sites and 12 Sn on cation sites, in a cell of 48 formula units, stress-free: the element X changes", "GaN with n Zn on cation sites and n Sn on cation sites, in a cell of 48 formula units, stress-free: the number n changes"], "method": "Plane-wave PAW DFT in our DFT code, with static nuclei, in a neutral periodic cell of 48 formula units, Ga24Zn12Sn12N48. Structures were searched with the learned potential PET-MAD, which also proposed the steps, and relaxed on r²SCAN+rVV10's forces at the k-point (¼, ¼, ¼). Values in r²SCAN, PBEsol and LDA are each relaxed again in that functional, on its own lattice, and HSE06's are single points on the r²SCAN+rVV10 structures. Energies, gaps and charges are taken on four k-points that include Γ, after a search for lower electronic states, which also tries spin in the main method, and in the others if the gap is narrow. A gap is between the last filled and the first empty level there, a defect's included. The smooth cutoff is centred at 570 eV, or 510 eV in HSE06. The cell's size and c/a are free, and it keeps its hexagonal or cubic shape. The cations are in one fixed quasi-random arrangement. Coordinations are Hoppe's effective ones, with their weighted bond lengths. The layered structure is the wurtzite's own cell, relaxed with each column's mean buckling held at zero, so it needn't be a minimum. Rock salt and zinc blende have a quasi-random arrangement of their own. Two cells' levels are lined up by the mean electrostatic potential at their N atoms. There is no vibrational, surface or interface energy.", "known_errors": ["The checks against measurements give mean differences, for r²SCAN+rVV10 unless another method is named. Our marks were set beforehand. A value's is in brackets, and changes between compositions or stresses have to be within 50% of their size, with 80% going the right way.", "The lattice constant a, against AlScN and GaScN films: 0.8% off on 13 values (mark 1%); the changes are 31% off; 9 of 9 go the right way. This met our marks.", "The ratio c/a, against AlScN, AlBN, GaScN and ZnMgO films: 0.9% off on 20 values (mark 1.5%); the changes are 33% off; 12 of 12 go the right way. This met our marks.", "The HSE06 gap, against AlScN, AlBN, AlYN and ZnMgO films: 12% off on 13 values (mark 10%); the changes are 39% off; 7 of 8 go the right way. This missed our marks.", "The dopant's share past which rock salt is lower than wurtzite, against where it first appears in films: 33% off on 4 values (mark 25%). This missed our marks. It's 49% against 35 to 40% in AlScN, 37% against 58% in ZnMgO, and 19% against 30% in AlCrN.", "Other dopants weren't checked, nor the effects of vacancies or strain.", "VASP's r²SCAN+rVV10 differs by 1% on 7 energies (of 339 meV per formula unit on average).", "In undoped crystals, on 33 energies (of 350 meV per formula unit on average), the differences from the RPA are 3% for r²SCAN+rVV10, 5% for r²SCAN, 9% for PBEsol, 6% for LDA and 4% for HSE06.", "A doped cell's stress-free phases are searched twice, the second time harder. So a lower form may remain.", "Another quasi-random arrangement of the dopants changed 36 energies between phases by 5% on average, and 27 meV per formula unit at most."], "energy_over_the_wurtzite_phase_meV_per_formula_unit": {"layered hexagonal (held flat)": {"r²SCAN+rVV10": 348.6, "r²SCAN": 354.4, "PBEsol": 334.8, "LDA": 349.0, "HSE06": 354.5, "methods_agree_on_the_sign": "yes"}, "rock salt": {"r²SCAN+rVV10": 583.3, "r²SCAN": 627.4, "PBEsol": 575.3, "LDA": 590.1, "HSE06": 650.6, "methods_agree_on_the_sign": "yes"}, "zinc blende": {"r²SCAN+rVV10": 1.5, "r²SCAN": 1.8, "PBEsol": -0.6, "LDA": -1.7, "HSE06": 6.8, "methods_agree_on_the_sign": "too close to tell"}}, "lowest_of_these": {"r²SCAN+rVV10": "wurtzite or zinc blende (within 2 meV)", "r²SCAN": "wurtzite or zinc blende (within 2 meV)", "PBEsol": "zinc blende or wurtzite (within 2 meV)", "LDA": "zinc blende or wurtzite (within 2 meV)", "HSE06": "wurtzite"}, "changes": {"from": "GaN, stress-free", "the layered hexagonal (held flat) phase's energy over the wurtzite phase's, in meV per formula unit": {"r²SCAN+rVV10": -141.6, "r²SCAN": -141.0, "PBEsol": -133.3, "LDA": -138.0, "HSE06": -135.2, "methods_agree_on_the_sign": "yes"}, "the rock salt phase's energy over the wurtzite phase's, in meV per formula unit": {"r²SCAN+rVV10": -308.0, "r²SCAN": -319.7, "PBEsol": -285.2, "LDA": -290.5, "HSE06": -304.5, "methods_agree_on_the_sign": "yes"}, "the zinc blende phase's energy over the wurtzite phase's, in meV per formula unit": {"r²SCAN+rVV10": -12.2, "r²SCAN": -12.2, "PBEsol": -12.2, "LDA": -12.5, "HSE06": -12.1, "methods_agree_on_the_sign": "yes"}, "the wurtzite phase's gap, in eV": {"r²SCAN+rVV10": -2.02, "r²SCAN": -2.0, "PBEsol": -1.85, "LDA": -2.0, "HSE06": -2.07, "methods_agree_on_the_sign": "yes"}, "the wurtzite phase's last filled and first empty levels, in eV": {"HSE06": [0.94, -1.14]}}, "phases": {"wurtzite": {"search": "PET-MAD relaxed 51 starts, of which 51 kept this phase, and r²SCAN+rVV10 refined 2.", "r²SCAN+rVV10": {"a_A": 3.275, "c_A": 5.318, "c_over_a": 1.624, "mean_u": 0.377, "least_and_most_buckling_of_a_column_A": [0.56, 0.73], "volume_per_cation_site_A3": 24.7, "by_element": {"Ga": {"coordination": 3.9, "bond_A": 1.954, "bader_charge_e": 1.66}, "Zn": {"coordination": 3.9, "bond_A": 2.029, "bader_charge_e": 1.12}, "Sn": {"coordination": 3.9, "bond_A": 2.057, "bader_charge_e": 2.02}, "N": {"coordination": 3.9, "bond_A": 1.997, "bader_charge_e": -1.61}}}, "r²SCAN": {"a_A": 3.284, "c_A": 5.33}, "PBEsol": {"a_A": 3.278, "c_A": 5.327}, "LDA": {"a_A": 3.247, "c_A": 5.28}, "gap_eV": {"r²SCAN+rVV10": 0.35, "r²SCAN": 0.36, "PBEsol": 0.04, "LDA": 0.13, "HSE06": 1.19}}, "layered hexagonal (held flat)": {"r²SCAN+rVV10": {"a_A": 3.412, "c_A": 4.8, "c_over_a": 1.407, "mean_u": 0.5, "least_and_most_buckling_of_a_column_A": [0.0, 0.0], "volume_per_cation_site_A3": 24.2, "by_element": {"Ga": {"coordination": 3.5, "bond_A": 1.953, "bader_charge_e": 1.68}, "Zn": {"coordination": 3.3, "bond_A": 2.006, "bader_charge_e": 1.14}, "Sn": {"coordination": 4.3, "bond_A": 2.091, "bader_charge_e": 2.11}, "N": {"coordination": 3.6, "bond_A": 2.001, "bader_charge_e": -1.65}}}, "r²SCAN": {"a_A": 3.414, "c_A": 4.843}, "PBEsol": {"a_A": 3.413, "c_A": 4.835}, "LDA": {"a_A": 3.382, "c_A": 4.786}, "gap_eV": {"r²SCAN+rVV10": 0.26, "r²SCAN": 0.28, "PBEsol": 0.0, "LDA": 0.06, "HSE06": 1.07}, "last_filled_and_first_empty_levels'_shifts_from_the_wurtzite_phase_eV": {"HSE06": [0.17, 0.05]}}, "rock salt": {"search": "PET-MAD relaxed 67 starts, of which 65 kept this phase, and r²SCAN+rVV10 refined 6.", "r²SCAN+rVV10": {"a_A": 4.357, "volume_per_cation_site_A3": 20.67, "by_element": {"Ga": {"coordination": 5.4, "bond_A": 2.101, "bader_charge_e": 1.71}, "Sn": {"coordination": 6.0, "bond_A": 2.178, "bader_charge_e": 2.2}, "Zn": {"coordination": 5.7, "bond_A": 2.222, "bader_charge_e": 1.19}, "N": {"coordination": 5.5, "bond_A": 2.149, "bader_charge_e": -1.7}}}, "r²SCAN": {"a_A": 4.451}, "PBEsol": {"a_A": 4.405}, "LDA": {"a_A": 4.364}, "gap_eV": {"r²SCAN+rVV10": 1.17, "r²SCAN": 1.2, "PBEsol": 0.89, "LDA": 1.14, "HSE06": 1.98}, "last_filled_and_first_empty_levels'_shifts_from_the_wurtzite_phase_eV": {"HSE06": [-0.49, 0.3]}}, "zinc blende": {"search": "PET-MAD relaxed 51 starts, of which 51 kept this phase, and r²SCAN+rVV10 refined 2.", "r²SCAN+rVV10": {"a_A": 4.623, "volume_per_cation_site_A3": 24.69, "by_element": {"Ga": {"coordination": 3.9, "bond_A": 1.953, "bader_charge_e": 1.64}, "Sn": {"coordination": 4.0, "bond_A": 2.06, "bader_charge_e": 2.0}, "Zn": {"coordination": 3.9, "bond_A": 2.029, "bader_charge_e": 1.1}, "N": {"coordination": 3.9, "bond_A": 1.997, "bader_charge_e": -1.6}}}, "r²SCAN": {"a_A": 4.634}, "PBEsol": {"a_A": 4.628}, "LDA": {"a_A": 4.585}, "gap_eV": {"r²SCAN+rVV10": 0.36, "r²SCAN": 0.37, "PBEsol": 0.04, "LDA": 0.15, "HSE06": 1.22}, "last_filled_and_first_empty_levels'_shifts_from_the_wurtzite_phase_eV": {"HSE06": [-0.11, -0.08]}}}, "r²SCAN+rVV10_structure_of_the_wurtzite_phase": {"cell_A": [[9.826, 0.0, 0.0], [0.0, 11.346, 0.0], [0.0, 0.0, 10.635]], "fractional_positions": {"Ga": "0.9964 0.0059 0.0046; 0.1663 0.2429 0.0001; 0.0001 0.0074 0.4982; 0.1626 0.2459 0.5015; 0.0041 0.1696 0.7486; 0.1675 0.4083 0.7485; 0.9982 0.6686 0.2544; 0.9990 0.4963 0.5088; 0.9991 0.6610 0.7459; 0.3244 0.1653 0.2516; 0.4978 0.4119 0.2509; 0.4974 0.2439 0.5068; 0.4963 0.9275 0.2512; 0.4943 0.9272 0.7511; 0.8348 0.2446 0.9886; 0.6704 0.0006 0.5008; 0.8389 0.2449 0.5086; 0.6643 0.1697 0.7446; 0.8305 0.4135 0.7461; 0.6641 0.4961 0.9920; 0.8405 0.9192 0.2522; 0.6692 0.4939 0.5100; 0.8355 0.7524 0.5015; 0.6717 0.6604 0.7509", "Zn": "0.0103 0.1610 0.2498; 0.1696 0.4043 0.2504; 0.1650 0.9319 0.2481; 0.1730 0.9286 0.7516; 0.3318 0.0058 0.0033; 0.3305 0.0116 0.5013; 0.3318 0.1624 0.7421; 0.5013 0.4127 0.7497; 0.3332 0.4924 0.9981; 0.3288 0.6619 0.7550; 0.6704 0.9994 0.9986; 0.8335 0.7551 0.0002", "Sn": "0.0033 0.4956 0.9941; 0.1589 0.7626 0.9929; 0.1573 0.7631 0.5099; 0.4951 0.2486 0.9898; 0.5027 0.7557 0.9841; 0.3276 0.6622 0.2408; 0.3308 0.4881 0.5054; 0.5037 0.7603 0.5134; 0.6694 0.1600 0.2498; 0.8390 0.4114 0.2530; 0.6714 0.6685 0.2494; 0.8382 0.9199 0.7517", "N": "0.9910 0.9983 0.1845; 0.1708 0.2454 0.1807; 0.9967 0.1692 0.4407; 0.1542 0.4141 0.4411; 0.0003 0.0099 0.6812; 0.1598 0.2514 0.6834; 0.9986 0.1680 0.9344; 0.1677 0.4062 0.9327; 0.0013 0.5070 0.1899; 0.1561 0.7490 0.1915; 0.9926 0.6607 0.4396; 0.1591 0.9259 0.4372; 0.9976 0.4964 0.6922; 0.1580 0.7472 0.6989; 0.9955 0.6648 0.9296; 0.1580 0.9307 0.9405; 0.3407 0.0049 0.1939; 0.4978 0.2507 0.1912; 0.3320 0.1807 0.4342; 0.5109 0.4141 0.4365; 0.3396 0.9948 0.6835; 0.5067 0.2476 0.6842; 0.3244 0.1687 0.9331; 0.5049 0.4211 0.9396; 0.3399 0.4915 0.1948; 0.5004 0.7581 0.1883; 0.3330 0.6688 0.4407; 0.5095 0.9220 0.4338; 0.3277 0.4951 0.6945; 0.5094 0.7511 0.7039; 0.3279 0.6652 0.9484; 0.5017 0.9245 0.9319; 0.6692 0.9894 0.1925; 0.8340 0.2484 0.1758; 0.6703 0.1670 0.4448; 0.8332 0.4138 0.4472; 0.6641 0.0028 0.6841; 0.8334 0.2502 0.6907; 0.6723 0.1678 0.9308; 0.8271 0.4125 0.9351; 0.6631 0.4962 0.1850; 0.8412 0.7532 0.1941; 0.6710 0.6613 0.4452; 0.8343 0.9154 0.4414; 0.6743 0.5021 0.6879; 0.8342 0.7444 0.6851; 0.6720 0.6585 0.9367; 0.8398 0.9191 0.9415"}}, "run_times": ["one phase's search with PET-MAD, and its r²SCAN+rVV10 relaxations in our DFT code, 6 runs (96 atoms): 104 to 607 s each on 8 vCPUs (AMD EPYC, AMD EPYC 9755, Intel Xeon).", "one route's r²SCAN+rVV10 relaxations and elastic bands in our DFT code, with starts and steps from PET-MAD (96 atoms): 839 s on 8 vCPUs (AMD EPYC 9755).", "r²SCAN+rVV10 single points in our DFT code, with a search for lower electronic states and Bader charges (96 atoms): 1,011 s on 8 vCPUs (AMD EPYC 9755).", "the phases, bands and saddle relaxed again in r²SCAN, in our DFT code, with steps from PET-MAD (96 atoms): 984 s on 8 vCPUs (AMD EPYC 9755).", "r²SCAN single points in our DFT code, with a search for lower electronic states (96 atoms): 1,064 s on 8 vCPUs (AMD EPYC 9755).", "the phases, bands and saddle relaxed again in PBEsol, in our DFT code, with steps from PET-MAD (96 atoms): 679 s on 8 vCPUs (AMD EPYC 9755).", "PBEsol single points in our DFT code, with a search for lower electronic states (96 atoms): 945 s on 8 vCPUs (AMD EPYC 9755).", "the phases, bands and saddle relaxed again in LDA, in our DFT code, with steps from PET-MAD (96 atoms): 537 s on 8 vCPUs (AMD EPYC 9755).", "LDA single points in our DFT code, with a search for lower electronic states (96 atoms): 755 s on 8 vCPUs (AMD EPYC 9755).", "HSE06 single points in our DFT code, with a search for lower electronic states (96 atoms): 155 s on one H100."]}